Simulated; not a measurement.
{"formula": "WICl3", "space_group": "C2/m", "property": "electric field gradients and quadrupole couplings", "method": {"name": "r²SCAN+U+rVV10 (U = 3 eV on W)", "program": "dft", "known_error": "In our tests on 74 crystals, none a known magnet or with a U, 83 quadrupole couplings lay typically 10% from the measured ones, but small ones can be far off, and in four salts with nearly degenerate d orbitals Fe's Mössbauer splittings were mostly 1.6 to 3 times too large."}, "notes": ["The gradients are for atoms at rest. Vzz is the tensor's principal value of largest size. A coupling is the size of eQVzz/h, for the isotope's tabulated quadrupole moment Q (Stone, IAEA, INDC(NDS)-0833, 2021). A site's number counts its element's sites in the structure's order.", "Spin–orbit coupling is left out, which can move the gradients at and beside W and I. In our tests it moved some heavy elements' by next to nothing, and Bi's in Bi₂Se₃ by over half.", "We haven't compared a gradient at W with measurement, so the known error doesn't cover it.", "The gradients are those of the magnetic state, whose order, uneven filling of the orbitals or slight distortion can give a site a gradient or an asymmetry that the structure's symmetry forbids. Where it makes a site's atoms differ, the largest is given. An NQR line leaves out the hyperfine field of that order, which would split it.", "The remaining notes are on the crystal's structure and ground state.", "The magnetic orders were compared without spin–orbit coupling, which is strong on W, and can change which is lowest.", "r²SCAN+U+rVV10 can choose the wrong magnetic order, or give one to a crystal that really has none.", "With a U, an order of the d orbitals can distort a crystal far more than it really does."], "caution": "Some of these results are doubtful; see the notes after them.", "values": {"sites": {"W": {"Vzz_1e21_V_per_m2": 31.9, "asymmetry": 0.64}, "I": {"Vzz_1e21_V_per_m2": -54.6, "asymmetry": 0.3, "isotope": "127I", "quadrupole_coupling_size_MHz": 908, "highest_NQR_line_MHz": 268}, "Cl1": {"Vzz_1e21_V_per_m2": -13.3, "asymmetry": 0.42, "Vzz_axis": "along b", "isotope": "35Cl", "quadrupole_coupling_size_MHz": 26.2, "highest_NQR_line_MHz": 13.5}, "Cl2": {"Vzz_1e21_V_per_m2": 10.5, "asymmetry": 0.93, "Vzz_axis": "along b (towards a neighbouring W)", "isotope": "35Cl", "quadrupole_coupling_size_MHz": 20.7, "highest_NQR_line_MHz": 11.8}}}, "structure": {"cell": {"a": 12.141, "b": 8.112, "c": 7.601, "beta": 130.59}, "sites": [["W", "4i", 0.0009, 0, -0.235], ["I", "4i", 0.2095, 0, 0.7164], ["Cl", "4i", 0.1856, 0, 0.1868], ["Cl", "8j", 0.0039, 0.2861, 0.2459]], "relaxed_in": "r²SCAN+U+rVV10 (U = 3 eV on W)", "starting_structure": "a calculated one from the Open Quantum Materials Database"}, "ground_state": {"method": "r²SCAN+U+rVV10", "program": "dft", "energy_above_hull_meV_per_atom": 116, "magnetic_order": "antiferromagnetic"}, "notes_on_the_results": {"notes": ["By Löwdin's projections, Cl1's p orbital along the axis of Vzz holds 1.90 electrons, and the two across it 1.71 each on average; Cl2's p orbital along the axis of Vzz holds 1.68 electrons, and the two across it 1.86 each on average. These counts move charge from anions to cations, so they compare only between sites with like neighbours, and to about 0.03 electron. In our tests an imbalance of under 0.2 electron followed the gradient poorly.", "Where the asymmetry is near 1, Vzz's sign and axis say little.", "The remaining notes are on the crystal's structure and ground state.", "The electrons with a U may settle in several states, and this is the lowest that a search found in this cell.", "A U works against bonds between atoms of Mo or W, and favours moments in their place. In this crystal, atoms of Mo or W have moments, and their polyhedra share edges or faces. Not all such neighbours really bond. But if these do, their moments, their couplings and the gap may be false, and a form with shorter bonds may be more stable.", "The gap in r²SCAN+U+rVV10 may be too narrow, but a U on Mo or W can also open a gap in a crystal that is really a metal."]}, "run_times": {"this_property": ["r²SCAN+U+rVV10 single point with electric field gradients (20 atoms, 80 k-points, spin-polarised): 1.8 min on 16 vCPUs (Intel Xeon).", "r²SCAN+U+rVV10 single point (20 atoms, 80 k-points, spin-polarised): 43 s on 16 vCPUs (AMD EPYC).", "Together these used 40 vCPU-minutes."]}}